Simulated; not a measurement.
{"formula": "AuSn2Sb2", "space_group": "Pbam", "property": "electric field gradients and quadrupole couplings", "method": {"name": "r²SCAN+rVV10", "program": "dft", "known_error": "These runs use's own PAW data, which differ from the ground state's."}, "notes": ["The gradients are for atoms at rest. Vzz is the tensor's principal value of largest size. A coupling is the size of eQVzz/h, for the isotope's tabulated quadrupole moment Q (Stone, IAEA, INDC(NDS)-0833, 2021).", "Spin–orbit coupling is left out, which can move the gradients at and beside Au, Sn and Sb. In our tests it moved some heavy elements' by next to nothing, and Bi's in Bi₂Se₃ by over half."], "caution": "Some of these results are doubtful; see the notes after them.", "structure": {"cell": {"a": 5.904, "b": 11.233, "c": 3.922}, "sites": [["Au", "2a", 0, 0, 0], ["Sn", "4g", 0.1626, 0.3296, 0], ["Sb", "4h", 0.2374, 0.6231, 0.5]], "relaxed_in": "r²SCAN+rVV10", "starting_structure": "a calculated one from the Alexandria database"}, "values": {"sites": {"Au": {"Vzz_1e21_V_per_m2": -6.02, "asymmetry": 0.71, "Vzz_axis": "at 21° to its shortest bond (to Sn)", "isotope": "197Au", "quadrupole_coupling_size_MHz": 79.6, "highest_NQR_line_MHz": 43.0}, "Sn": {"Vzz_1e21_V_per_m2": -8.34, "asymmetry": 0.34}, "Sb": {"Vzz_1e21_V_per_m2": -7.14, "asymmetry": 0.18, "isotope": "121Sb", "quadrupole_coupling_size_MHz": 93.7, "highest_NQR_line_MHz": 27.9}}}, "ground_state": {"method": "r²SCAN+rVV10", "program": "dft", "energy_above_hull_meV_per_atom": 134, "magnetic_order": "none"}, "notes_on_the_results": {"notes": ["By Löwdin's projections in the DFT code, Au's d orbitals hold 9.59 electrons, and dxy + dx²−y² − (dxz + dyz)/2 − dz² is +0.03, with z along the axis of Vzz. These counts move charge from anions to cations, so they compare only between sites with like neighbours, and to about 0.03 electron. A positive imbalance makes Vzz more positive, but uneven p orbitals, which aren't counted, often outweigh it.", "The gradient at Au is less sure than the known error says. Those of linear gold(I) were 11 to 38% too small, and those of square-planar gold(III) up to 1.9 mm/s off, most of all where the measured one is near zero.", "At Sn and Sb, a coarser mesh of k-points may change the gradient by up to a quarter, or by 0.04 × 10²¹ V/m² where it is small."]}, "run_times": {"this_property": ["r²SCAN+rVV10 single point with electric field gradients (10 atoms, 1,500 k-points): 6.0 min on 4 vCPUs (Intel Xeon).", "r²SCAN+rVV10 single point with electric field gradients on a coarser k-mesh as a check (10 atoms, 704 k-points): 2.4 min on 4 vCPUs (Intel Xeon).", "r²SCAN+rVV10 single point (10 atoms, 324 k-points): 22 s on 16 vCPUs (Intel Xeon).", "Together these used 39 vCPU-minutes."]}}